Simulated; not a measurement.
{"formula": "BiUVO6", "space_group": "P-31c", "property": "Bader charges", "method": {"name": "r²SCAN+U (U = 1 eV on uranium and 1 eV on V), with Bader's analysis of the density", "program": "our DFT code", "known_error": "In our tests on over 100 crystals, our DFT code's and VASP's mean charges of an element differed by 0.01 e in the median, and by about 0.3 e at most, in perchlorates, where our DFT code's match a calculation with all the electrons."}, "notes": ["A Bader charge is not an oxidation state: in a salt it's usually smaller, and in an alloy it also counts how the atoms share the space.", "Our own script averages the atoms' charges, and gives any maximum of the density on a bond between two like atoms of a non-metal or metalloid to those atoms.", "The values leave out spin–orbit coupling.", "The remaining notes are on the crystal's structure and ground state.", "In our tests on oxides, the gap in r²SCAN with a U missed measured ones by 0.5 eV on average, and was about as often too wide as too narrow.", "With spin–orbit coupling a gap in r²SCAN+U is usually too narrow, so it needn't be nearer the real one than the gap without.", "r²SCAN+U can choose the wrong magnetic order, or give one to a crystal that really has none."], "caution": "The crystal's structure or ground state is in some doubt; see the notes after the results.", "values": {"mean_charges_e": {"Bi": 2.07, "U": 2.98, "V": 1.98, "O": -1.17}, "mean_basin_volumes_Å3": {"Bi": 18.1, "U": 14.4, "V": 7.9, "O": 14.2}}, "structure": {"cell": {"a": 5.414, "c": 9.896}, "sites": [["Bi", "2b", 0, 0, 0], ["U", "2c", "1/3", "2/3", 0.25], ["V", "2d", "2/3", "1/3", 0.25], ["O", "12i", 0.0099, 0.3624, 0.6402]], "relaxed_in": "r²SCAN+U (U = 1 eV on uranium and 1 eV on V)", "starting_structure": "a calculated one from the Alexandria database"}, "ground_state": {"method": "r²SCAN+U", "program": "our DFT code", "energy_above_hull_meV_per_atom": 108, "magnetic_order": "antiferromagnetic", "kind_of_order_is_decided_in_this_method": false}, "notes_on_the_results": {"notes": ["The remaining notes are on the crystal's structure and ground state.", "The magnetic order is undecided, since the lowest states are too close to rank with confidence.", "The gap depends on the order: in r²SCAN+U and on the same k-points, another state, with a net moment of 2.0 μB per formula unit, has a gap that is 0.12 eV narrower."]}, "run_times": {"this_property": ["Our DFT code, r²SCAN+U single point with Bader charges (18 atoms, 196 k-points, spin-polarised): 35 s on 16 vCPUs (Intel Xeon)."]}}